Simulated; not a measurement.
{"title": "Selective deposition: a molecule's loss from a full layer of AcOH [acetic acid] on bare W(110), by H₂O [water]", "notation": "A star marks what is bound to the surface. Where an atom or a bond is called the face's, it may be the layer's.", "scope": "Only a few sorts of loss were searched, and “the by-product” is whatever leaves the layer. The co-reactant has to react within the layer. Any that splits elsewhere on the metal and diffuses in is left out. No other isomer of what leaves was searched.", "series": [{"series": "Selective deposition: a molecule's loss from a layer of AcOH [acetic acid] on each surface, by H₂O [water]", "what_changes": "the surface"}, {"series": "Selective deposition: a molecule's loss from a layer of each inhibitor on bare W(110), by H₂O [water]", "what_changes": "the inhibitor"}, {"series": "Selective deposition: a molecule's loss from a layer of AcOH [acetic acid] on bare W(110), by each co-reactant", "what_changes": "the co-reactant"}], "method": {"slab": "The slab was cut from the bulk crystal, with 4 atomic layers. The lowest 2 are held at the bulk's places. Its pattern was then repeated in a wider cell. It carries a layer of C₂H₃O₂ from AcOH, held by O–W bonds (AcOH → C₂H₃O₂* + ½ H₂), with 11 in the cell, or 7.4 per nm². Learned potentials proposed that packing, and it's full by our own criterion. For each sort of loss up to three molecules were tried, from the half that the potential finds better held (or the nearest pairs, for a disulfide), and the easiest is given. A weaker one may go sooner, and the last ones later. For this record DFT relaxed all but the 42 held atoms of the slab's 161 (W₈₄C₂₂H₃₃O₂₂), in a periodic cell of 12.94 by 12.94 Å at 118° (1.48 nm²) that is 27.5 Å high.", "dft": "Plane-wave PAW DFT, with a cutoff of 540 eV (around which the plane waves fade out), a 2×2 mesh of k-points shifted from Γ by 0.5 and 0.5 of a step, Gaussian smearing of 0.2 eV and a dipole correction. Each gas is one molecule in a box, at the same cutoff. Structures were converged on r²SCAN+rVV10's own forces, to 0.03 eV/Å unless a doubt says otherwise, by our optimiser, in which a learned potential only chooses the next point. Each energy is then a single point with a search for lower electronic states, magnetic ones included. The values in optB88-vdW, rev-vdW-DF2 and RPBE are such single points on r²SCAN+rVV10's structures, and not those methods' own minima or saddles. RPBE has no dispersion term, so can put a state that dispersion binds, as it does a large adsorbed molecule, far too high.", "search_for_poses": "The bound state is the lowest unreacted one that the searches for reactions met, so only places near the reacting sites were tried.", "search_for_reactions": "The sorts of reaction were chosen by rule, from the molecule's groups and the face's sites. Each was searched with the potential PET-MAD (PET-MAD-S 1.6, learned from r²SCAN without spin), with D3(BJ) added, from many docked starts at a few sites of each kind, by climbing from half-made bonds and by driving them. DFT followed the likeliest paths of the likeliest sorts, going by their tops and by how firmly their products are held. A product is its own path's, and a lower one may lie at another site. A saddle has a negative curvature in DFT, and was followed down on both sides unless its outcome says otherwise. No barrier was searched for between the gas, the bound state and a path's own start. A lower path, or another reaction altogether, may exist.", "warnings": "The optimiser's points go through the program's interface for dynamics, which can warn of a trajectory's energy whenever the search jumps to an unrelated structure. A real change of electronic state at a given structure shows against its single point, and is then listed as a doubt.", "states": "All of these are r²SCAN+rVV10's, unless a key names another method. An atom's number is its place in the cell, and a bonded neighbour is any atom within about 1.3 times the sum of the covalent radii, which at a saddle can be a mere contact. Energies count from the surface before the step, with any arriving gas far away. An imaginary wavenumber is from DFT's curvature along a direction that the optimiser's model gave, so its size is a lower limit. Where a molecule has no bound empty level, its LUMO is a state of its box. The dipole is the whole cell's, and is positive where its positive end is on top. Lists of vibrations hold the other atoms still, and so can give a smaller imaginary one. Positions are those of the molecule and the atoms that hold it, with the vacuum along +z."}, "known_errors": ["A second check judged r²SCAN+rVV10's mean errors by pass marks that we fixed beforehand. Its measurements are mostly of small molecules, and its desorptions mostly of weakly bound ones, near 200 K. The 55 free-energy barriers to desorption from metals were 22% off, mostly too high, which passes, but is no better than guessing one value for all (rev-vdW-DF2 was 30% off, mostly too low, and misses). Without Au and Ag r²SCAN+rVV10's error is 32%, which would miss. The 31 on bare oxides and graphite were 18% off, which passes (rev-vdW-DF2 was 29% off, and misses). The 20 prefactors of desorption were 1.5 decades off, mostly too high, which only just passes, but is no better than guessing one value for all. The 16 free-energy barriers to a first reaction on metals were 26% off, mostly too low, which misses (rev-vdW-DF2 was 26% off, mostly too low, and misses). The 14 free-energy barriers to a layer's decomposition on metals were 51% off, mostly too high, which misses, and is no better than guessing one value for all (rev-vdW-DF2 was 50% off, and misses). The worst was four times too high, in a perfect layer that left its fragments no free site, and 3 more layers gave no value. The 10 chances that a precursor reacts at a collision were 4.2 decades off, too high in 8, which misses, and is no better than guessing one value for all (rev-vdW-DF2 was 4.0 decades off, too high in 8, and misses). About half of those references are our estimates from the dose that saturates a face, whereas the calculation is for its best site. The 12 chances that H₂ or CH₄ reacts at a collision with a metal were 1.6 decades off, too high in 12, which passes (rev-vdW-DF2 was 1.0 decades off, too high in 10, and passes). The 43 full layers' densities were 27% off, which misses. On metals the outcome was right for 42 of 43 molecules that react on heating, and 18 of 27 that leave whole, which misses. Another 5 of its slowest cases hadn't ended. No rate was checked for a precursor of Mo, Ru or Hf, on a native oxide, or for any precursor on a layer.", "Outside the rates, energies are electronic ones, extrapolated to no smearing, with no zero-point, thermal or entropy terms and no spin–orbit coupling. They hold for this slab and coverage, and the slab's size wasn't varied for this case.", "The layer is one small, perfect patch, and its neighbours' rearranging adds noise to every energy. A molecule beside a gap, a step or an earlier loss may go much sooner. One that has made further bonds to the face or to its neighbours, which this layer leaves out, may go much later.", "These are calculated steps on ideal slabs, and no forecast of whether or where a film grows, even where the methods agree. A rule that we built on such steps called 22 of 50 published cases of selective deposition rightly (44%), where always saying “no selectivity” gets 25."], "doubts": ["Some of these results are doubtful; see the notes after them."], "binding": {"value": {"quantity": "adsorption energy, which is negative where it binds. With its sign turned it's the barrier to desorption, if none lies in the way of adsorption", "eV": {"r²SCAN+rVV10": -0.33, "optB88-vdW": -0.22, "rev-vdW-DF2": -0.16, "RPBE": 0.53}, "agreement": "The slab's 3 methods with dispersion agree on the sign, and span 0.17 eV, or 52% of r²SCAN+rVV10's value. RPBE, without dispersion, has the opposite sign to r²SCAN+rVV10."}, "held_by": "1 hydrogen bond between its H and the face's O", "shortest_distances_Å": {"its H to the face's O": 2.07}, "states": {"the surface alone": {"bonded_neighbours_Å": {"O88": "C86 1.27, W67 2.08", "H133": "C127 1.09"}, "bader_charges_e": {"O88": -1.24, "H133": 0.03}, "work_function_eV": 2.82, "dipole_e_Å": 1.81}, "the free molecule": {"bonded_neighbours_Å": {"O162": "H163 0.96, H164 0.96", "H163": "O162 0.96"}, "bader_charges_e": {"O162": -1.13, "H163": 0.57}, "homo_lumo_gap_eV": {"r²SCAN+rVV10": 7.22}}, "the bound molecule": {"bonded_neighbours_Å": {"O88": "C86 1.27, W67 2.12", "H133": "C127 1.09", "O162": "H164 0.97, H163 0.97", "H163": "O162 0.97"}, "bader_charges_e": {"O88": -1.25, "H133": 0.09, "O162": -1.18, "H163": 0.6, "sum over the atoms from the gas": -0.01}, "work_function_eV": 3.09, "dipole_e_Å": 1.59}}, "vibrations": {"method": "r²SCAN+rVV10, harmonic, with imaginary wavenumbers written as negative", "moving_atoms": "H3O2", "zero_point_energy_less_the_reactants_eV": 0.1, "wavenumbers_per_cm": [3761, 3672, 3015, 1692, 1158, 1145, 961, 602, 514, 387, 327, 292, 241, 152, 101]}, "positions_Å": "W67 -0.75 10.88 12.68; C86 0.58 11.20 15.36; O88 -0.50 10.86 14.78; C127 -0.50 6.54 16.83; H133 -0.75 7.47 17.32; O162 -1.88 9.20 16.91; H163 -1.42 9.67 16.19; H164 -2.48 8.65 16.38"}, "reactions": [{"sort": "the group's replacement by the co-reactant", "equation": "C₂H₃O₂* + H₂O → AcOH + OH*", "outcome": "DFT joined no sound path from the reactants to the product. A proposed top converged to a saddle, which wasn't followed down. The product has a lower form, which a learned potential found and DFT relaxed, and the way to it wasn't calculated.", "doubts": ["Some of these results are doubtful; see the notes after them."], "values": [{"quantity": "barrier, from the bound molecule to the highest saddle", "eV": {"r²SCAN+rVV10": 2.31, "optB88-vdW": 2.35, "rev-vdW-DF2": 2.29, "RPBE": 2.69}, "agreement": "The slab's 3 methods with dispersion span 0.06 eV, or 3% of r²SCAN+rVV10's value."}, {"quantity": "energy of the highest saddle, from the reactants apart", "eV": {"r²SCAN+rVV10": 1.99, "optB88-vdW": 2.13, "rev-vdW-DF2": 2.13, "RPBE": 3.23}, "agreement": "The slab's 3 methods with dispersion agree on the sign, and span 0.14 eV, or 7% of r²SCAN+rVV10's value. RPBE, without dispersion, has the same sign as r²SCAN+rVV10."}, {"quantity": "reaction energy with all the products on the surface, from the reactants apart", "eV": {"r²SCAN+rVV10": 0.84, "optB88-vdW": 1.0, "rev-vdW-DF2": 1.0, "RPBE": 1.78}, "agreement": "The slab's 3 methods with dispersion agree on the sign, and span 0.16 eV, or 19% of r²SCAN+rVV10's value. RPBE, without dispersion, has the same sign as r²SCAN+rVV10."}, {"quantity": "reaction energy with the by-product in the gas, from the reactants apart", "eV": {"r²SCAN+rVV10": 1.15, "optB88-vdW": 1.14, "rev-vdW-DF2": 0.99, "RPBE": -0.03}, "agreement": "The slab's 3 methods with dispersion agree on the sign, and span 0.16 eV, or 14% of r²SCAN+rVV10's value."}, {"quantity": "the same, with the product in its settled form", "eV": {"r²SCAN+rVV10": 0.74, "optB88-vdW": 0.64, "rev-vdW-DF2": 0.55, "RPBE": -0.59}, "agreement": "The slab's 3 methods with dispersion agree on the sign, and span 0.19 eV, or 26% of r²SCAN+rVV10's value. RPBE, without dispersion, has the opposite sign to r²SCAN+rVV10."}, {"quantity": "desorption energy of the by-product, which includes the surface's relaxation afterwards, with no barrier searched for", "eV": {"r²SCAN+rVV10": 0.31, "optB88-vdW": 0.15, "rev-vdW-DF2": -0.01, "RPBE": -1.81}, "agreement": "The slab's 3 methods with dispersion lie on both sides of zero, and span 0.32 eV, or 103% of r²SCAN+rVV10's value. RPBE, without dispersion, has the opposite sign to r²SCAN+rVV10."}], "states": [{"state": "the saddle", "lengths_Å": {"H163–O88": 1.62, "O162–H163": 0.97, "O162–W67": 3.06, "O87–W72": 2.13, "O88–W67": 2.13}, "imaginary_wavenumber_per_cm": 181, "bonded_neighbours_Å": {"W67": "O88 2.13, 10 W at 2.65 to 3.19", "W72": "O87 2.13, 10 W at 2.70 to 3.20", "O87": "C86 1.26, W72 2.13", "O88": "C86 1.28, W67 2.13", "O162": "H163 0.97, H164 0.97, W66 2.26", "H163": "O162 0.97"}, "bader_charges_e": {"W67": 0.32, "W72": 0.35, "O87": -1.23, "O88": -1.26, "O162": -1.26, "H163": 0.65}, "work_function_eV": 2.68, "dipole_e_Å": 1.92}, {"state": "the path's end", "is": "a minimum", "energy_eV": 0.84, "lengths_Å": {"H163–O102": 1.05, "O162–H163": 1.39, "O162–W71": 2.05, "O101–W65": 2.18, "O102–W71": 3.88}, "bonded_neighbours_Å": {"W65": "O101 2.18, 10 W at 2.68 to 3.18", "W71": "O162 2.05, 10 W at 2.59 to 3.21", "O101": "C100 1.24, W65 2.18", "O102": "H163 1.05, C100 1.29", "O162": "H164 0.98, W71 2.05, W75 2.24", "H163": "O102 1.05"}, "bader_charges_e": {"W65": 0.31, "W71": 0.31, "O101": -1.26, "O102": -1.24, "O162": -1.25, "H163": 0.66}, "work_function_eV": 2.76, "dipole_e_Å": 1.86, "other_bonds_since_the_reactants": "W75–O162 formed"}, {"state": "the surface after the step", "is": "a minimum", "lengths_Å": {"O162–W71": 2.01}, "bonded_neighbours_Å": {"W65": "H154 2.13, 10 W at 2.63 to 3.17", "W71": "O162 2.01, 10 W at 2.63 to 3.19", "O162": "H164 0.97, W71 2.01, W75 2.25"}, "bader_charges_e": {"W65": 0.07, "W71": 0.38, "O162": -1.2}, "work_function_eV": 2.96, "dipole_e_Å": 1.7, "other_bonds_since_the_reactants": "W65–H154 and W75–O162 formed"}, {"state": "the settled product", "bonded_neighbours_Å": {"W65": "10 W at 2.60 to 3.18", "W71": "O162 1.94, 10 W at 2.71 to 3.21", "O162": "H164 0.97, W71 1.94"}, "bader_charges_e": {"W65": 0.03, "W71": 0.52, "O162": -1.15}, "work_function_eV": 3.03, "dipole_e_Å": 1.63}], "vibrations_at_its_top": {"method": "r²SCAN+rVV10, harmonic, with imaginary wavenumbers written as negative", "note": "The whole molecule that moves in these is another of the layer's. Of the one that reacts, only the atoms at or beside its changing bonds move.", "moving_atoms": "C2H5O7", "zero_point_energy_less_the_reactants_eV": 0.12}, "positions_Å": {"the saddle": "W65 2.16 6.54 12.67; W66 -0.56 8.14 12.88; W67 -0.74 10.95 12.63; W71 1.97 9.27 12.67; W72 1.75 12.00 12.67; C86 0.58 11.28 15.35; O87 1.59 11.77 14.77; O88 -0.53 11.10 14.74; C99 2.63 8.00 16.81; C100 2.40 7.93 15.33; O101 2.47 6.82 14.75; O102 2.13 9.02 14.74; H103 3.32 7.22 17.12; H104 1.68 7.87 17.34; H105 3.02 8.98 17.07; O162 -1.59 8.92 14.74; H163 -1.50 9.84 15.04; H164 -2.38 8.45 15.05", "the surface after the step": "W67 -0.75 10.89 12.65; W71 1.93 9.22 12.60; W72 1.72 12.06 12.64; W75 4.43 10.41 12.82; C86 0.51 11.26 15.34; O87 1.52 11.79 14.76; O88 -0.55 10.95 14.74; O162 2.93 9.59 14.29; H164 2.73 10.38 14.82"}, "notes_on_the_results": {"doubts": ["Its saddle is DFT's version of a proposed path's top, and wasn't joined to the reactants and the product, so a higher one may lie on the way."]}}], "rates": {"about": "Rates are by transition-state theory, from each named method's energies on r²SCAN+rVV10's structures, with a value for each temperature. The spread is the range of the methods' logarithms. rev-vdW-DF2 and optB88-vdW are close kin, so their agreement shows little. Gases are ideal, with their translation, rigid rotation, symmetry number and spin. Calculated vibrations are r²SCAN+rVV10's harmonic ones, of the whole molecule and of the surface's light atoms that it engages. A small imaginary one counts as real, and any under 50 cm⁻¹ is raised to that. Every site is taken to cover 0.2 nm², to match the calculated one, to ignore its neighbours and to trap each molecule that strikes it while it's empty. Desorption follows from that by detailed balance. “At once” marks a constant over kT/h, about 10¹³ s⁻¹, where this theory fails and no spread is given. A reaction's rate is how fast an unreacted site is converted for good, if that were its only reaction. A layer's group that leaves as a molecule counts as lost only once it's in the gas. The rate includes the wait for a molecule, so it can't exceed the collisions, and methods that all reach that limit may still differ on the barrier. Tunnelling, other conformers and a weakly bound molecule's free gliding are left out, so the spread isn't the whole error. These are single steps on an ideal face, and not rates of growth.", "celsius": [150, 250, 350, 450], "gas_pressure_Pa": 10, "log10_collisions_with_a_site_per_second": [4.8, 4.7, 4.7, 4.7], "the_whole_molecule": {"vibrations": "calculated", "entropy_of_adsorption_J_per_mol_K_at_250_C_and_1_bar": -138, "desorption": {"log10_rate_constant_per_second": {"r²SCAN+rVV10": ["at once", "at once", "at once", "at once"], "rev-vdW-DF2": ["at once", "at once", "at once", "at once"], "optB88-vdW": ["at once", "at once", "at once", "at once"]}}, "log10_share_of_sites_taken_if_it_did_not_react": {"r²SCAN+rVV10": [-8.5, -9.0, -9.4, -9.6], "rev-vdW-DF2": [-10.5, -10.6, -10.7, -10.8], "optB88-vdW": [-9.8, -10.1, -10.2, -10.4], "spread": [2.0, 1.6, 1.3, 1.2]}}, "reactions": [{"equation": "C₂H₃O₂* + H₂O → AcOH + OH*", "vibrations": "calculated", "over_its_transition_state_from_the_bound_molecule": {"log10_prefactor_per_second_at_250_C": 11.3, "arrhenius_activation_energy_eV_at_250_C": {"r²SCAN+rVV10": 2.29, "rev-vdW-DF2": 2.27, "optB88-vdW": 2.33}, "log10_rate_constant_per_second": {"r²SCAN+rVV10": [-16.0, -10.8, -7.2, -4.7], "rev-vdW-DF2": [-15.7, -10.6, -7.0, -4.5], "optB88-vdW": [-16.4, -11.1, -7.5, -4.9], "spread": [0.7, 0.5, 0.5, 0.4]}}, "log10_reverse_rate_constant_per_second": {"r²SCAN+rVV10": [-1.2, 1.5, 3.3, 4.7], "rev-vdW-DF2": [-1.0, 1.7, 3.5, 4.8], "optB88-vdW": [-0.9, 1.7, 3.5, 4.8], "spread": [0.3, 0.2, 0.2, 0.1]}, "desorption_of_its_by_product": "at once", "log10_chance_that_a_colliding_molecule_reacts_before_it_leaves": {"r²SCAN+rVV10": [-29.3, -24.5, -21.3, -18.9], "rev-vdW-DF2": [-31.0, -25.9, -22.5, -19.9], "optB88-vdW": [-30.9, -25.9, -22.4, -19.9], "spread": [1.7, 1.4, 1.2, 1.0]}, "log10_rate_per_site_per_second": {"r²SCAN+rVV10": [-24.5, -19.8, -16.6, -14.3], "rev-vdW-DF2": [-26.2, -21.2, -17.8, -15.3], "optB88-vdW": [-26.2, -21.1, -17.7, -15.2], "spread": [1.7, 1.4, 1.2, 1.0]}}]}, "notes_on_the_results": {"doubts": ["The layer is crowded, in that its weakest molecule gains 1.5 eV less than a lone one in r²SCAN+rVV10. Any one molecule's loss can relieve that, so a fast loss may only thin the layer."]}, "run_times": ["r²SCAN+rVV10 relaxation, with the learned potential PET-MAD choosing the steps, 6 runs (156 to 164 atoms): 283 to 804 s each on 16 vCPUs (AMD EPYC, Intel Xeon).", "r²SCAN+rVV10 single point, with a search for lower electronic states, 10 runs (156 to 164 atoms): 870 to 2,699 s each on 16 vCPUs (AMD EPYC, Intel Xeon).", "r²SCAN+rVV10 relaxation of a molecule in the DFT code, with the learned potential PET-MAD choosing the steps, 2 runs (3 to 8 atoms): 14 to 46 s each on 8 vCPUs (AMD EPYC).", "r²SCAN+rVV10 single point of a molecule in the DFT code, with a search for lower electronic states, 2 runs (3 to 8 atoms): 15 to 35 s each on 8 vCPUs (AMD EPYC).", "search for the step's paths with the learned potential PET-MAD and D3(BJ) (164 atoms): 7,081 s on 32 vCPUs (AMD EPYC).", "r²SCAN+rVV10 search for saddles and their ends in the DFT code, with the learned potential PET-MAD choosing the steps (164 atoms): 20,496 s on 16 vCPUs (AMD EPYC).", "r²SCAN+rVV10 search near a path's top in the DFT code, with the learned potential PET-MAD choosing the steps (164 atoms): 575 s on 16 vCPUs (Intel Xeon).", "r²SCAN+rVV10 search near a path's top in the DFT code, with the learned potential PET-MAD choosing the steps (164 atoms): 72 s on one H200.", "rev-vdW-DF2 single point, with a search for lower electronic states, 3 runs (156 to 164 atoms): 488 to 1,094 s each on 16 vCPUs (AMD EPYC, Intel Xeon).", "optB88-vdW single point, with a search for lower electronic states, 3 runs (156 to 164 atoms): 488 to 674 s each on 16 vCPUs (AMD EPYC, Intel Xeon).", "RPBE single point, with a search for lower electronic states, 3 runs (156 to 164 atoms): 675 to 854 s each on 16 vCPUs (AMD EPYC, Intel Xeon).", "anneals by molecular dynamics, and relaxations with a learned potential, and not DFT (156 atoms): 51 s on one shared H100.", "rev-vdW-DF2 single point of a molecule in the DFT code, with a search for lower electronic states, 2 runs (3 to 8 atoms): 9 to 17 s each on 8 vCPUs (AMD EPYC).", "optB88-vdW single point of a molecule in the DFT code, with a search for lower electronic states, 2 runs (3 to 8 atoms): 16 to 20 s each on 8 vCPUs (AMD EPYC).", "RPBE single point of a molecule in the DFT code, with a search for lower electronic states, 2 runs (3 to 8 atoms): 6 to 9 s each on 8 vCPUs (AMD EPYC).", "rev-vdW-DF2 single points on 3 structures in the DFT code, with a search for lower electronic states (164 atoms): 2,320 s on 16 vCPUs (AMD EPYC).", "optB88-vdW single points on 3 structures in the DFT code, with a search for lower electronic states (164 atoms): 1,612 s on 16 vCPUs (AMD EPYC).", "RPBE single points on 3 structures in the DFT code, with a search for lower electronic states (164 atoms): 1,827 s on 16 vCPUs (AMD EPYC).", "r²SCAN+rVV10 force constants by finite differences in the DFT code, 8 runs (156 to 164 atoms): 1,034 to 4,293 s each on 16 vCPUs (AMD EPYC, Intel Xeon).", "r²SCAN+rVV10 force constants by finite differences in the DFT code, 2 runs (3 to 8 atoms): 57 to 161 s each on 8 vCPUs (AMD EPYC)."]}